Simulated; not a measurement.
{"formula": "Pb3BiV3O12", "space_group": "Cc", "property": "an insulator's band gap by Slater's half-occupation idea, a semilocal stand-in for GW", "method": {"name": "the DFT-1/2 method, starting from the crystal as relaxed in r²SCAN", "program": "VASP 6.6.1; Quantum ESPRESSO 7.5 for the free atoms' tabulated potentials", "run_in": "PBEsol-1/2", "in_general": "Ferreira, Marques and Teles's method (2008) adds to PBEsol the change in an atom's potential on losing half an electron, cut off to give the widest gap. It is self-consistent, without spin–orbit coupling. Against Tran and Blaha's measured gaps (2017), ours average 0.3 eV too wide for 32 semiconductors (at worst 1.0), and too narrow for five wide-gap oxides (0.5), seven wide-gap halides (1.0), and copper(I) oxide and halides (0.9). Quantum ESPRESSO's atomic code gives that change in the potential, and VASP the levels. Our own scripts trim the change, add it to the PAW data, choose the shells and radii, and find the band edges.", "caveats": ["Its base functional and its rule for d shells were kept here partly because the alternatives overshot measured gaps further, and this crystal may have been among those compared.", "The real crystal is cubic, with Pb and Bi mixed on one site. This is an ordered model of it."]}, "values": {"band_gap_in_PBEsol-1/2_in_eV": 3.42, "excess_of_the_least_direct_gap_over_the_band_gap_in_PBEsol-1/2_in_eV": 0.09}, "structure": {"cell": {"a": 10.793, "b": 15.259, "c": 9.339, "beta": 125.29}, "sites": [["Pb", "4a", 0, -0.0011, 0], ["Pb", "4a", 0.0828, 0.4217, 0.3463], ["Pb", "4a", 0.0958, 0.2506, 0.6848], ["Bi", "4a", 0.3375, 0.1646, 0.3456], ["V", "4a", 0.2526, 0.3719, 0.0987], ["V", "4a", 0.3135, 0.0628, 0.9693], ["V", "4a", 0.4429, 0.3104, 0.7148], ["O", "4a", 0.0514, 0.1165, 0.1912], ["O", "4a", 0.068, 0.3469, 0.9228], ["O", "4a", 0.1491, 0.0799, 0.7709], ["O", "4a", 0.2529, 0.3288, 0.5703], ["O", "4a", 0.2594, 0.4041, 0.2769], ["O", "4a", 0.2826, 0.0776, 0.1304], ["O", "4a", 0.3141, 0.4564, 0.037], ["O", "4a", 0.3626, 0.2798, 0.1536], ["O", "4a", 0.3806, 0.0427, 0.4876], ["O", "4a", 0.4449, 0.1335, 0.9941], ["O", "4a", 0.4794, 0.2067, 0.6742], ["O", "4a", 0.4879, 0.3211, 0.9214]], "relaxed_in": "r²SCAN", "starting_structure": "a calculated one from the Materials Project"}, "notes_on_the_results": {"notes": ["Band gap in PBEsol-1/2, by VASP, on the structure that r²SCAN gave: 3.42 eV, indirect, from the zone-boundary point k = (1, 0, −0.5) to a point near k = (0.49, 0, 0.22). The least direct gap is 3.51 eV, at a point near k = (0.02, 1, −0.44). Here k is in the reciprocal axes of the conventional cell.", "In plain PBEsol, the valence top's projection on the atoms' orbitals is 65% O p and 21% Pb s. Pb 6s held at least a quarter of the top at a later stage, once another shell had been corrected. Half an electron was taken from each of O 2p and Pb 6s.", "The radii were scanned on a coarser k-mesh, where plain PBEsol gives a gap of 2.59 eV. Each shell was scanned with the other kept shells corrected. With O 2p's potential cut off at 1.01, 1.18 and 1.38 Å, the gap is 3.30, 3.40 and 3.38 eV, against 2.81 without it, so 1.24 Å was taken, at the peak of a curve through those. With Pb 6s's potential cut off at 1.61, 1.88 and 2.20 Å, the gap is 3.39, 3.42 and 3.40 eV, against 2.88 without it, so 1.90 Å was taken, at the peak of a curve through those.", "With the correction, the projection is 66% O p and 19% Pb s at the valence top, and 80% V d and 11% O p at the conduction bottom.", "Band gap in r²SCAN itself, by our DFT code in the ground state: 2.87 eV, indirect, from the zone-boundary point k = (1, 0, −0.5) to a point near k = (0, 0.5, 0)."]}, "run_times": {"this_calculation": ["VASP, PBEsol-1/2 ground state and band-edge search, with the coarser runs that choose the correction (38 atoms, 3×3×3 k-mesh): 98 min on 16 vCPUs (AMD EPYC)."]}}